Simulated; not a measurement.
{"formula": "LaAg5F8", "space_group": "I-4m2", "property": "large polarons", "method": {"name": "r²SCAN, by Fröhlich's model and Feynman's solution of it, from the band masses, the Born charges and the vibrations at Γ", "program": "dft", "known_error": "In our tests on six simple semiconductors and halides, the electrons' coupling lay within 20% of the value that follows from measurements in five (listed by Devreese, arXiv:cond-mat/0004497) and was half of it in CuCl (whose measured phonon we took from memory), and holes, edges of d or f bands and compounds of Pb, Bi or Po weren't tested."}, "notes": ["Masses are in electron masses, at the polar phonons' energy from each band edge, and α is the Fröhlich coupling. The model leaves out short-range forces, which can trap a carrier whatever its α.", "Here k is in the reciprocal vectors of the cell that is given.", "The remaining notes are on the crystal's structure and ground state.", "r²SCAN puts Cu's and Ag's filled d levels too high, so such a compound's gap is typically 1 to 2 eV too narrow, and can close."], "caution": "Some of these results are doubtful; see the notes after them.", "values": {"electron_frohlich_coupling": 3.25, "electron_polaron_binding_meV": 116, "electron_polaron_mass_m_e": 1.1, "hole_frohlich_coupling": 12.0, "hole_polaron_binding_meV": null, "hole_polaron_mass_m_e": null, "mean_longitudinal_polar_phonon_meV": 34}, "structure": {"cell": {"a": 7.572, "c": 7.46}, "sites": [["Ag", "2a", 0, 0, 0], ["Ag", "8i", 0.2474, 0, 0.3272], ["La", "2c", 0, 0.5, 0.25], ["F", "8i", 0.2014, 0, 0.6492], ["F", "8i", 0.3133, 0, 0.0197]], "relaxed_in": "r²SCAN", "starting_structure": "a calculated one from the Alexandria database"}, "ground_state": {"method": "r²SCAN", "program": "dft", "energy_above_hull_meV_per_atom": 41, "magnetic_order": "none"}, "notes_on_the_results": {"notes": ["ε∞ is 3.29 and ε₀ is 10.8, and 1/ε∞ − 1/ε₀, as a mean over directions, is 0.211. The longitudinal polar modes that screen most lie between 12 and 46 meV. One mean stands for them only roughly.", "Electrons, at Γ: the conductivity mass is 0.55, and α uses ⟨√m⟩² = 0.56. Summed over the polar modes, α is 3.25, and with a mean phonon of 34 meV the length √(ħ/2mω) is 14.1 Å. The polaron is bound by 116 meV, and its mass is 1.1.", "Holes, at the zone-boundary point k = (0.5, 0.5, 0.5): the conductivity mass is 6.4, and α uses ⟨√m⟩² = 7.5. Summed over the polar modes, α is 11.95, and with a mean phonon of 34 meV the length √(ħ/2mω) is 3.8 Å. The polaron is bound by 618 meV, and its mass is 3400. With the band's anisotropy, the coupling is taken to add to the polaron's mass as α = 13.75 would in a round band. By direction and band, the masses run from about 4.5 to 26 or more, so one mass stands for them only roughly. The polaron's binding and mass count as no value, since so strongly coupled a carrier may well trap itself and hop, which a large polaron's model doesn't describe.", "The lowest vibration at Γ, at 10i cm⁻¹, is too near zero to tell whether the crystal would distort.", "With so narrow a calculated gap, ε∞ and a light band's mass can be far off, and the polarons' values with them."]}, "run_times": {"this_property": ["r²SCAN DFPT Γ-point phonons, permittivity and Born charges with their ground state (14 atoms, 5×5×5 k-mesh, further k-points of its own for the field's response): 5.0 min on 4 vCPUs (Intel Xeon 6975P-C).", "r²SCAN single point with band energies, 3 runs (14 atoms, 45 k-points): from 9 s (bands at 3 k-points) to 24 s (bands at 49 k-points) on 4 vCPUs (AMD EPYC), summing to 55 s.", "Together these used 23 vCPU-minutes."]}}